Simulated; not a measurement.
{"formula": "Cu3PS4", "space_group": "I-42m", "property": "large polarons", "method": {"name": "r²SCAN, by Fröhlich's model and Feynman's solution of it, from the band masses, the Born charges and the vibrations at Γ", "program": "dft", "known_error": "In our tests on six simple semiconductors and halides, the electrons' coupling lay within 20% of the value that follows from measurements in five (listed by Devreese, arXiv:cond-mat/0004497) and was half of it in CuCl (whose measured phonon we took from memory), and holes, edges of d or f bands and compounds of Pb, Bi or Po weren't tested."}, "notes": ["Masses are in electron masses, at the polar phonons' energy from each band edge, and α is the Fröhlich coupling. The model leaves out short-range forces, which can trap a carrier whatever its α.", "Here k is in the reciprocal vectors of the cell that is given.", "The remaining notes are on the crystal's structure and ground state.", "r²SCAN puts Cu's and Ag's filled d levels too high, so such a compound's gap is typically 0.6 to 1.1 eV too narrow, and can close."], "caution": "Some of these results are doubtful; see the notes after them.", "structure": {"cell": {"a": 5.188, "c": 10.201}, "sites": [["Cu", "2a", 0, 0, 0], ["Cu", "4d", 0, 0.5, 0.25], ["P", "2b", 0, 0, 0.5], ["S", "8i", 0.232, 0.232, 0.3805]], "relaxed_in": "r²SCAN", "starting_structure": "a calculated one from the Open Quantum Materials Database"}, "values": {"electron_frohlich_coupling": 0.238, "electron_polaron_binding_meV": 11, "electron_polaron_mass_m_e": 0.64, "hole_frohlich_coupling": 0.253, "hole_polaron_binding_meV": 11, "hole_polaron_mass_m_e": 0.69, "mean_longitudinal_polar_phonon_meV": 44}, "ground_state": {"method": "r²SCAN", "program": "dft", "energy_above_hull_meV_per_atom": 6, "magnetic_order": "none"}, "notes_on_the_results": {"notes": ["ε∞ is 9.10 and ε₀ is 10.7, and 1/ε∞ − 1/ε₀, as a mean over directions, is 0.0166. The longitudinal polar modes that screen most lie between 22 and 60 meV.", "Electrons, at the zone-boundary point k = (0.5, 0.5, 0): the conductivity mass is 0.61, and α uses ⟨√m⟩² = 0.64. Summed over the polar modes, α is 0.24, and with a mean phonon of 44 meV the length √(ħ/2mω) is 11.6 Å. The polaron is bound by 10.5 meV, and its mass is 0.64.", "Holes, at Γ: the conductivity mass is 0.66, and α uses ⟨√m⟩² = 0.69, over 2 bands. Summed over the polar modes, α is 0.25, and with a mean phonon of 44 meV the length √(ħ/2mω) is 11.2 Å. The polaron is bound by 11.1 meV, and its mass is 0.69. By direction and band, the masses run from about 0.26 to 3.4 or more, so one mass stands for them only roughly. Another valley at the zone-boundary point k = (0.5, 0.5, 0.5), 0.10 eV further from the gap, is left out.", "With so narrow a calculated gap, ε∞ and a light band's mass can be far off, and the polarons' values with them.", "The remaining notes are on the crystal's structure and ground state.", "The crystal lies 6 meV per atom above another structure of this formula, a measured one (COD 8104123) in space group Pmn2_1."]}, "run_times": {"this_property": ["r²SCAN DFPT Γ-point phonons, permittivity and Born charges with their ground state (8 atoms, 144 k-points, further k-points of its own for the field's response): 47 s on 16 vCPUs (AMD EPYC).", "r²SCAN single point with band energies, 5 runs (8 atoms, 75 k-points): from 9 s (bands at 9 k-points) to 13 s (bands at 21 k-points) on 4 vCPUs (AMD EPYC), summing to 61 s.", "Together these used 17 vCPU-minutes."]}}